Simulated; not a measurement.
{"formula": "RbLiPtBr6", "space_group": "P312", "property": "Bader charges", "method": {"name": "r²SCAN+rVV10, with Bader's analysis of the density", "program": "our DFT code", "known_error": "In our tests on over 100 crystals, our DFT code's and VASP's mean charges of an element differed by 0.01 e in the median, and by about 0.3 e at most, in perchlorates, where our DFT code's match a calculation with all the electrons."}, "notes": ["A Bader charge is not an oxidation state: in a salt it's usually smaller, and in an alloy it also counts how the atoms share the space.", "Our own script averages the atoms' charges, and gives any maximum of the density on a bond between two like atoms of a non-metal or metalloid to those atoms.", "The values leave out spin–orbit coupling.", "The remaining notes are on the crystal's structure and ground state.", "In our tests on compounds of Rh, Ir, Pd, Pt or Au with oxygen or a halogen, the gap in r²SCAN+rVV10 was typically 30 to 50% narrower than HSE06's, which may itself be too wide.", "With spin–orbit coupling a gap in r²SCAN+rVV10 is usually too narrow, so it needn't be nearer the real one than the gap without."], "values": {"mean_charges_e": {"Rb": 0.87, "Li": 0.9, "Pt": 0.7, "Br": -0.41}, "mean_basin_volumes_Å3": {"Rb": 29.3, "Li": 3.7, "Pt": 16.1, "Br": 36.6}}, "structure": {"cell": {"a": 6.658, "c": 7.603}, "sites": [["Rb", "1a", 0, 0, 0], ["Li", "1d", "1/3", "2/3", 0.5], ["Pt", "1f", "2/3", "1/3", 0.5], ["Br", "6l", 0.372, 0.021, 0.6894]], "relaxed_in": "r²SCAN+rVV10", "starting_structure": "a calculated one from the Alexandria database"}, "ground_state": {"method": "r²SCAN+rVV10", "program": "our DFT code", "energy_above_hull_meV_per_atom": 83, "magnetic_order": "none"}, "notes_on_the_results": {"notes": ["The basins leave out 8% of the cell, where the density is under 0.001 electrons per bohr³."]}, "run_times": {"this_property": ["Our DFT code, r²SCAN+rVV10 single point with Bader charges (9 atoms, 150 k-points): 33 s on 4 vCPUs (Intel Xeon)."]}}